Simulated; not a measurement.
{"formula": "ZrTaMnRu", "space_group": "P4mm", "property": "relaxed structure and formation energy", "method": {"name": "r²SCAN", "program": "dft", "known_error": "On alloys and other crystals with few anions or none in our tests, it missed measured formation enthalpies by 0.05 eV per atom and volumes by 1.5% on average. Its competing phases and elements may have used any of our builds. Put on one zero, their energies agreed within 0.13 meV per atom in nine of ten, but about one magnetic run in fifty ended in another state."}, "notes": ["A learned potential took the relaxation's first steps, and DFT finished it. No distortion of lower symmetry was looked for, except any that an order of spins or orbitals brings, so the crystal may be unstable against one.", "The values with spin–orbit coupling rest on a further run, with no atom moved. All the others leave it out.", "The hull is built from a list of measured and predicted phases of these elements, in the same method. Most of those were relaxed by a learned potential and then loosely by DFT, which in a few left the potential's cell as it was.", "In our tests the cohesive energies of 22 transition metals missed by 0.4 eV per atom on average, and a compound carries its elements' errors in proportion.", "The states at the Fermi level are averaged over about 0.1 eV.", "Our list of phases has no other structure of this formula, so none was compared."], "values": {"formation_energy_eV_per_atom": -0.329, "energy_above_hull_meV_per_atom": 96, "cohesive_energy_eV_per_atom": 6.12, "band_gap_eV": 0.0, "states_at_fermi_level_per_eV_per_atom": 0.23, "unenhanced_sommerfeld_coefficient_mJ_per_K2_per_mol_of_atoms": 0.54, "density_g_per_cm3": 11.29, "volume_Å3_per_atom": 15.75, "magnetic_order": "none", "formation_energy_with_spin_orbit_eV_per_atom": -0.335, "band_gap_with_spin_orbit_eV": 0.0, "states_at_fermi_level_with_spin_orbit_per_eV_per_atom": 0.22, "dimensions_of_bonding": 3, "is_polar": true, "nearest_neighbours_Å": {"Ta–Mn": 2.65, "Ta–Ru": 2.73, "Zr–Mn": 2.76}, "neighbours": {"Zr": "4 Mn at 2.76 Å, 4 Ru at 2.81 Å, 2 Ta at 3.07 and 3.29 Å and 4 Zr at 3.15 Å", "Ta": "4 Mn at 2.65 Å, 4 Ru at 2.73 Å, 2 Zr at 3.07 and 3.29 Å and 4 Ta at 3.15 Å", "Mn": "4 Ta at 2.65 Å, 4 Zr at 2.76 Å, 1 Ru at 3.02 Å and 4 Mn at 3.15 Å", "Ru": "4 Ta at 2.73 Å, 4 Zr at 2.81 Å, 1 Mn at 3.02 Å and 4 Ru at 3.15 Å"}, "lowest_mixture_of_other_formulas": [{"formula": "TaMn", "space_group": "Pm-3m", "share_of_atoms": 0.5, "formation_energy_eV_per_atom": -0.131, "structure_is_by_analogy": true}, {"formula": "ZrRu", "space_group": "Pm-3m", "share_of_atoms": 0.5, "formation_energy_eV_per_atom": -0.72, "structure_is_from": "the Materials Project"}], "energy_above_that_mixture_meV_per_atom": 96}, "structure": {"cell": {"a": 3.146, "c": 6.364}, "sites": [["Zr", "1a", 0, 0, 0], ["Ta", "1a", 0, 0, 0.4831], ["Mn", "1b", 0.5, 0.5, 0.257], ["Ru", "1b", 0.5, 0.5, 0.7309]], "relaxed_in": "r²SCAN", "before_relaxation": {"source": "a calculated one from the Alexandria database", "space_group": "P4mm", "cell": {"a": 3.161, "c": 6.405}, "sites": [["Zr", "1a", 0, 0, 0], ["Ta", "1a", 0, 0, 0.4823], ["Mn", "1b", 0.5, 0.5, 0.2564], ["Ru", "1b", 0.5, 0.5, 0.7301]]}}, "notes_on_the_results": {"notes": ["The formation energy is relative to ω-Zr (lower in r²SCAN than its usual form), bcc Ta, antiferromagnetic δ-Mn (lower in r²SCAN than its usual form) and hcp Ru.", "No lower state came from starting with parallel or opposed spins.", "Its electrons could fill whole bands, but these overlap the next by at least 1.31 eV."]}, "run_times": {"relaxation_and_ground_state": ["The learned potential PET-OMat, first guess at the structure, which DFT may not use (4 atoms): 6 s on 4 vCPUs (Intel Xeon).", "r²SCAN single point, 14 runs: from 6 s (4 atoms, 486 k-points, light settings) to 28 s (8 atoms, 256 k-points, spin-polarised, light settings) on 4 vCPUs (AMD EPYC), summing to 3.5 min.", "r²SCAN single point (16 atoms, 128 k-points, spin-polarised, light settings): 24 s on 16 vCPUs (AMD EPYC).", "r²SCAN relaxation, 2 runs (4 atoms): 15 s (576 k-points, 6 steps) and 30 s (512 k-points, spin-polarised, 10 steps) on 4 vCPUs (AMD EPYC).", "r²SCAN relaxation, 3 runs (4 atoms, 3,150 k-points): from 13 s (6 steps) to 82 s (spin-polarised, 12 steps) on 16 vCPUs (AMD EPYC), summing to 2.5 min.", "r²SCAN single point, 3 runs (4 atoms, spin-polarised, light settings): from 20 s (432 k-points) to 22 s (486 k-points) on 4 vCPUs (AMD EPYC), summing to 62 s.", "r²SCAN single point with band energies (4 atoms, 648 k-points, bands at 306 k-points): 17 s on 4 vCPUs (AMD EPYC).", "r²SCAN single point with density of states (4 atoms, 2,250 k-points): 23 s on 4 vCPUs (AMD EPYC).", "r²SCAN+SOC single point with density of states (4 atoms, 2,250 k-points): 22 s on 16 vCPUs (AMD EPYC).", "Together these used 77 vCPU-minutes."]}}